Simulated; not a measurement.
{"formula": "Gd2O2Se", "space_group": "P6_3/mmc", "property": "band gap", "method": {"name": "HSE06, without phonons or spin–orbit coupling", "program": "dft", "known_error": "In our tests on 150 semiconductors to which it gave 1 to 4 eV, HSE06 missed the measured gap by 0.3 eV on average, and was up to about 1 eV too narrow in ionic ones."}, "notes": ["Whether the gap is direct is judged in the zone of the magnetic cell, which is twice as large as the crystal's primitive cell and folds its bands.", "HSE06 with spin–orbit coupling isn't set up here for magnets.", "The remaining notes are on the crystal's structure and ground state.", "r²SCAN can choose the wrong magnetic order, or give one to a crystal that really has none."], "values": {"band_gap_eV": 3.08, "gap_type": "indirect", "least_direct_gap_eV": 3.12, "band_gap_with_spin_orbit_eV": null}, "measured": ["Measured on Gd2SeO2 (P-3m1): band gap 3.6 eV (powder).", "Measured on Gd2SeO2 (P-3m1): optical gap 3.6 eV (roughly, at an unstated temperature, on a powder)."], "structure": {"cell": {"a": 3.883, "c": 13.855}, "sites": [["Gd", "4f", "1/3", "2/3", 0.1045], ["O", "4f", "1/3", "2/3", 0.5627], ["Se", "2b", 0, 0, 0.25]], "relaxed_in": "r²SCAN", "starting_structure": "a calculated one from the Alexandria database"}, "ground_state": {"method": "r²SCAN", "program": "dft", "energy_above_hull_meV_per_atom": 5, "band_gap_eV": 2.34, "magnetic_order": "antiferromagnetic"}, "notes_on_the_results": {"notes": ["The remaining notes are on the crystal's structure and ground state.", "The crystal lies 5 meV per atom above another structure of this formula, a measured one (COD 2310835) in space group P-3m1."]}, "run_times": {"this_property": ["HSE06 single point with band energies (20 atoms, 30 k-points, bands at 5 k-points, spin-polarised): 1.8 min on 16 vCPUs (Intel Xeon)."]}}